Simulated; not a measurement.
{"formula": "RbI", "space_group": "Fm-3m", "property": "the optical frequencies, with the atoms that move in each", "method": {"name": "lattice dynamics at Γ, starting from the crystal as relaxed in HSEsol", "program": "our DFT code", "run_in": "HSEsol", "as_run": ["Our DFT code calculated the vibrations at Γ by perturbation theory in HSEsol, for the relaxed crystal."], "in_general": "The harmonic frequencies at the zone centre of the primitive cell are calculated in the ground state's own method and magnetic order, for a metal or an insulator. They leave out the longitudinal shift, anharmonicity and the rest of the zone, so they can't show that a crystal is stable. Against 15 or more crystals' measurements, r²SCAN's and HSE06's highest frequency was typically 2 or 3% off, more if soft. Our DFT code gives the force constants, or VASP the forces on displaced atoms, from which our own scripts take them. The scripts impose the crystal's symmetry and the acoustic sum rule, and find the modes."}, "notes": ["Our DFT code calculated the vibrations at Γ by perturbation theory in HSEsol, for the relaxed crystal."], "structure": {"cell": {"a": 7.303}, "sites": [["Rb", "4a", 0, 0, 0], ["I", "4b", 0.5, 0.5, 0.5]], "relaxed_in": "HSEsol", "starting_structure": "a measured one from the Crystallography Open Database"}, "values": {"lowest_optical_vibration_at_Γ_in_cm⁻¹": 74, "highest_vibration_at_Γ_without_the_longitudinal_shift_in_cm⁻¹": 74}, "notes_on_the_results": {"notes": ["Optical vibrations at Γ in cm⁻¹: 74 (×3). Its kinetic energy is 60% Rb and 40% I. In a polar crystal these are the transverse frequencies.", "Each element's frequency in cm⁻¹, if one of its atoms moved in every primitive cell, all in step, with the other atoms held, as a root mean square over sites and directions: Rb 57 and I 47. The root mean square of all the frequencies at Γ, with the three acoustic ones as zero, is 53 cm⁻¹."]}, "run_times": {"this_calculation": ["Our DFT code, HSEsol DFPT Γ-point phonons with their ground state (2 atoms, 5×5×5 k-mesh): 43 s on 16 vCPUs (Intel Xeon)."]}}